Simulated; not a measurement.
{"formula": "Pt2ZnIn2", "space_group": "Immm", "property": "Bader charges", "method": {"name": "r²SCAN, with Bader's analysis of the density", "program": "our DFT code", "known_error": "In our tests on over 100 crystals, our DFT code's and VASP's mean charges of an element differed by 0.01 e in the median, and by about 0.3 e at most, in perchlorates, where our DFT code's match a calculation with all the electrons."}, "notes": ["A Bader charge is not an oxidation state: in a salt it's usually smaller, and in an alloy it also counts how the atoms share the space.", "Our own script averages the atoms' charges, and gives any maximum of the density on a bond between two like atoms of a non-metal or metalloid to those atoms.", "Electrons between the atoms, as in an electride, count as an atom's unless the density has a maximum there.", "The values leave out spin–orbit coupling."], "caution": "The crystal's structure or ground state is in some doubt; see the notes after the results.", "values": {"mean_charges_e": {"Pt": -1.04, "Zn": 0.5, "In": 0.79}, "mean_basin_volumes_Å3": {"Pt": 21.7, "Zn": 12.8, "In": 17.5}}, "structure": {"cell": {"a": 4.133, "b": 5.562, "c": 7.942}, "sites": [["Pt", "4g", 0, 0.258, 0], ["Zn", "2b", 0, 0.5, 0.5], ["In", "4i", 0, 0, 0.3054]], "relaxed_in": "r²SCAN", "starting_structure": "a calculated one from the Alexandria database"}, "ground_state": {"method": "r²SCAN", "program": "our DFT code", "energy_above_hull_meV_per_atom": 60, "magnetic_order": "none"}, "notes_on_the_results": {"notes": ["The remaining notes are on the crystal's structure and ground state.", "Another structure of this formula, one from Alexandria in space group P-3m1, lies 28 meV per atom below the crystal."]}, "run_times": {"this_property": ["Our DFT code, r²SCAN single point with Bader charges (5 atoms, 1,152 k-points): 19 s on 4 vCPUs (AMD EPYC)."]}}